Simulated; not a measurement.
{"formula": "Ba2AuAt", "space_group": "R-3m", "property": "relaxed structure and formation energy", "method": {"name": "r²SCAN+rVV10", "program": "our DFT code", "known_error": "On compounds with a large volume per atom in our tests, it missed measured formation enthalpies by 0.06 eV per atom and volumes by 1.7% on average."}, "notes": ["A learned potential took the relaxation's first steps, and DFT finished it. No distortion of lower symmetry was looked for, except any that an order of spins or orbitals brings, so the crystal may be unstable against one.", "The values with spin–orbit coupling rest on a further run, with no atom moved. All the others leave it out. In our tests on six compounds, our DFT code and VASP differed by 0.01 eV per atom on average in the coupling's effect on the formation energy.", "The hull is built from a list of measured and predicted phases of these elements, in the same method. Most of those were relaxed by a learned potential and then loosely by DFT, which in a few left the potential's cell as it was.", "The formation energy is relative to bcc Ba, fcc Au and solid At₂ (a calculated form, as the solid has never been made).", "Our list of phases has no other structure of this formula, so none was compared.", "Nearly all the compounds of At from which the hull is built are copies of like elements' compounds, so a missing competing phase is likelier than usual.", "Spin–orbit coupling, left out unless a result names it, is strong in At. In our r²SCAN tests it raised four astatides' formation energies by 0.2 eV per At atom, lowered KAtF₄'s by as much, and narrowed the astatides' gaps by up to 0.9 eV.", "Astatine has no stable isotope, so this crystal is radioactive.", "Its two gaps alone don't show whether spin–orbit coupling has inverted the bands."], "caution": "Some of these results are doubtful; see the notes after them.", "structure": {"cell": {"a": 4.672, "c": 26.696}, "sites": [["Ba", "6c", 0, 0, 0.2654], ["Au", "3a", 0, 0, 0], ["At", "3b", 0, 0, 0.5]], "relaxed_in": "r²SCAN+rVV10", "before_relaxation": {"source": "a guess, made by putting other elements into another crystal's structure, with its cell estimated from like compounds, by learned potentials and a fit to DFT's volumes", "space_group": "R-3m", "cell": {"a": 4.742, "c": 26.389}, "sites": [["Ba", "6c", 0, 0, 0.2651], ["Au", "3a", 0, 0, 0], ["At", "3b", 0, 0, 0.5]]}}, "values": {"formation_energy_eV_per_atom": -1.112, "energy_above_hull_meV_per_atom": 0, "band_gap_eV": 0.0, "states_at_fermi_level_per_eV_per_atom": 0.25, "unenhanced_sommerfeld_coefficient_mJ_per_K2_per_mol_of_atoms": 0.59, "density_g_per_cm3": 6.73, "volume_Å3_per_atom": 42.05, "magnetic_order": "none", "list_of_orders": [{"order": "parallel spins", "energy_meV_per_magnetic_atom": -4.2}, {"order": "no moments", "energy_meV_per_magnetic_atom": 0}], "formation_energy_with_spin_orbit_eV_per_atom": -1.063, "band_gap_with_spin_orbit_eV": 0.08, "dimensions_of_bonding": 3, "is_polar": false, "nearest_neighbours_Å": {"Ba–Au": 3.25, "Ba–At": 3.77}, "neighbours": {"Ba": "3 Au at 3.25 Å and 3 At at 3.77 Å", "Au": "6 Ba at 3.25 Å [octahedron]", "At": "6 Ba at 3.77 Å [AtBa₆ octahedron, angles 77 to 103°]"}, "lowest_mixture_of_other_formulas": [{"formula": "Ba3AuAt2", "space_group": "C2/m", "share_of_atoms": 0.75, "formation_energy_eV_per_atom": -1.187, "structure_is_by_analogy": true}, {"formula": "BaAu", "space_group": "Pnma", "share_of_atoms": 0.25, "formation_energy_eV_per_atom": -0.756, "structure_is_from": "the Materials Project"}], "energy_above_that_mixture_meV_per_atom": -32}, "notes_on_the_results": {"notes": ["The states at the Fermi level are averaged over about 0.1 eV. Its bands overlap so little that this average may be what gives it most of them, so they and the Sommerfeld coefficient are only rough.", "The relaxed crystal is itself among the listed phases, one built by analogy with a form of Ba₂AuI.", "This is the lowest state found from nine collinear starts. The list's distances and energies, per Au, are from rougher runs with fewer k-points, on the structure relaxed from parallel spins. With the two compared states relaxed and with the full k-points, none of them keeps its moments.", "It has no gap, as the valence and conduction bands overlap, by at least 0.13 eV."]}, "run_times": {"relaxation_and_ground_state": ["The learned potential PET-MAD, first guess at the structure, which DFT may not use (4 atoms): 15 s on 4 vCPUs (AMD EPYC).", "Our DFT code, r²SCAN+rVV10 single point, 15 runs: from 9 s (4 atoms, 100 k-points, light settings) to 84 s (8 atoms, 64 k-points, spin-polarised, light settings) on 4 vCPUs (Intel Xeon), summing to 9.9 min.", "Our DFT code, r²SCAN+rVV10 relaxation, 2 runs (4 atoms, 256 k-points): 68 s (4 steps) and 2.3 min (13 steps) on 4 vCPUs (Intel Xeon).", "Our DFT code, r²SCAN+rVV10 relaxation (4 atoms, 1,372 k-points, spin-polarised, 4 steps): 46 s on 16 vCPUs (AMD EPYC).", "Our DFT code, r²SCAN+rVV10 single point with band energies, 3 runs (4 atoms, 196 k-points): from 14 s (bands at 38 k-points) to 17 s (bands at 96 k-points) on 4 vCPUs (Intel Xeon), summing to 47 s.", "Our DFT code, r²SCAN+rVV10 single point with band energies (4 atoms, 196 k-points, bands at 526 k-points): 23 s on 16 vCPUs (Intel Xeon).", "Our DFT code, r²SCAN+rVV10 single point with density of states (4 atoms, 864 k-points): 46 s on 4 vCPUs (Intel Xeon).", "Our DFT code, r²SCAN+rVV10+SOC single point with density of states (4 atoms, 864 k-points): 1.9 min on 16 vCPUs (Intel Xeon).", "Our DFT code, r²SCAN+rVV10+SOC single point with band energies, 2 runs (4 atoms, 864 k-points): 1.8 min (bands at 11 k-points) and 2.7 min (with a search for the band edges over many further k-points) on 16 vCPUs (Intel Xeon).", "Together these used 3.0 vCPU-hours."]}}